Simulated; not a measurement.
{"material": "amorphous Al₇₃Si₂₇ oxide", "family": "amorphous high-κ oxides", "design": {"base": "Al", "second": "Si", "second_percent": 27, "third": null, "third_percent": 0, "fourth": null, "fourth_percent": 0, "nitrogen": 0}, "nominal_atomic_percent": {"Al": 27.7, "O": 62.05, "Si": 10.25}, "method": "One cell of this glass, which learned potentials quenched from the melt and DFT then relaxed. One cell's values scatter about the glass's. Springs kept the hot anions from pairing. So fast a quench leaves more disorder than a real glass has, and the composition may really crystallise or unmix. VASP then calculated the cells in r²SCAN+rVV10 at one k-point, without spin. A cell counts as relaxed if no force is over 0.15 eV/Å. A learned potential proposes how the ions follow a strain or a field, and directions in which it slides are pinned. That can leave one cell's modulus a fifth too high. The moduli are Voigt's averages, an upper bound. Neighbours are counted within 1.32 times the cation's usual distance to its three nearest anions, and their means are over the cations. The mean bond length averages each kind of bond's median. The formation energy is from the elements' crystals and molecules, whose runs had their own cutoff and k-meshes, with no correction. The electrons' responses are plain r²SCAN's. The spectrum is of independent electrons on a finer mesh, with the empty bands raised by HSE06's shift. Tauc's line is fitted where α is 30,000 to 200,000 per cm, and no gap is given where it ends well below the cells' lowest transitions. The index is at 633 nm, from ε∞ in a finite field, with that spectrum's dispersion.", "check_against_measurements": {"summary": "Against measurements on dense films and bulk glasses of oxides and oxynitrides, this method's mean error, and its root-mean-square error in a change, were: density 1% low and 5% (45 cases); Young's modulus 18% low and 21% (29 cases); index 1% high and 3% (34 cases); dielectric constant κ 3% low and 37% (76 cases); Tauc gap 13% low and 23% (31 cases, and 1 with no value). Over amorphous materials of all sorts, they were 1% high and 2% for 50 bond lengths, and 1% high and 13% for 53 coordination numbers. No formation energy or thermal conductivity was compared.", "properties": {"density": {"bar": "met", "least_change_taken_as_resolved": "12%"}, "Young's modulus": {"bar": "missed, with an error in a change of 21% (23% among films), against a bar of 11% and 64% for predicting no change", "least_change_taken_as_resolved": "26%"}, "refractive index": {"bar": "missed, with an error in a change of 4.1% among films, against a bar of 3.5% and 19% for predicting no change", "least_change_taken_as_resolved": "7%"}, "dielectric constant κ": {"bar": "missed, with an error in a change of 37% (45% among films), against a bar of 15% and 90% for predicting no change", "least_change_taken_as_resolved": "57%"}, "Tauc gap": {"bar": "missed, with an error in a change of 23%, against a bar of 9% and 39% for predicting no change", "least_change_taken_as_resolved": "26%"}, "mean bond length": {"bar": "missed, with an error in a change of 2.7% among films, against a bar of 2% and 22% for predicting no change", "least_change_taken_as_resolved": "4%"}, "mean coordination number": {"bar": "missed, with an error in a change of 13% (15% among films), against a bar of 10% and 69% for predicting no change", "least_change_taken_as_resolved": "17%"}}}, "atoms_in_the_cell": {"Al": 28, "O": 62, "Si": 10}, "density_g_per_cm3": 2.873, "youngs_modulus_gpa": 121.486, "mean_coordination": 4.421, "mean_bond_length_angstrom": 1.768, "formation_energy_ev_per_atom": -3.125, "static_dielectric_constant": 6.76, "refractive_index": 1.611, "tauc_gap_ev": 5.707, "bulk_modulus_gpa": 92.693, "shear_modulus_gpa": 47.398, "electronic_dielectric_constant": 2.561, "hse06_gap_between_levels_at_gamma_ev": 5.11, "failures": [], "structure_from_the_learned_potential": {"cubic_cell_side_angstrom": 10.566, "positions_angstrom": {"Al": [[1.544, 4.406, 8.027], [7.323, 0.828, 1.299], [3.065, 8.873, 10.53], [2.645, 1.264, 9.408], [10.508, 2.855, 2.057], [9.992, 5.188, 10.533], [2.294, 6.772, 8.976], [7.509, 3.646, 0.96], [1.861, 0.254, 1.716], [7.384, 6.157, 7.537], [5.149, 8.115, 8.192], [1.461, 9.86, 7.955], [1.947, 5.337, 0.576], [8.1, 4.353, 3.607], [8.305, 8.592, 8.704], [7.985, 0.819, 8.919], [1.407, 6.343, 3.512], [10.275, 10.531, 0.091], [2.915, 4.15, 5.249], [7.314, 6.539, 1.423], [10.327, 7.807, 0.726], [3.906, 6.862, 1.671], [0.424, 1.919, 7.773], [9.906, 10.118, 6.45], [3.263, 1.214, 3.947], [3.628, 1.35, 6.596], [4.613, 2.367, 1.181], [10.493, 7.119, 6.771]], "O": [[5.857, 10.471, 1.074], [6.597, 7.997, 0.83], [8.148, 6.106, 3.148], [8.961, 6.526, 0.615], [4.335, 3.977, 1.768], [4.862, 2.214, 7.334], [4.084, 4.787, 4.255], [6.785, 9.889, 4.824], [2.298, 10.303, 3.484], [3.985, 6.755, 8.103], [9.534, 8.878, 10.04], [5.862, 5.804, 6.679], [1.853, 2.634, 8.531], [1.236, 6.213, 7.535], [2.802, 0.075, 0.201], [0.702, 0.609, 6.698], [7.063, 9.821, 9.422], [6.412, 2.323, 1.202], [8.501, 8.55, 3.281], [1.34, 4.925, 4.657], [8.907, 7.185, 7.574], [0.495, 1.33, 1.32], [8.791, 3.428, 2.227], [8.691, 10.156, 7.735], [9.21, 4.229, 4.921], [0.416, 8.79, 6.949], [8.7, 3.831, 10.252], [8.663, 0.837, 0.07], [2.423, 4.987, 9.481], [9.254, 2.165, 8.214], [4.226, 2.163, 9.958], [3.398, 8.58, 1.922], [3.253, 4.578, 6.918], [6.762, 7.492, 8.548], [10.399, 4.493, 8.825], [0.72, 0.469, 9.212], [5.169, 9.116, 6.793], [6.778, 2.109, 9.05], [5.19, 4.34, 8.743], [0.746, 6.551, 10.451], [6.679, 5.086, 0.84], [3.419, 1.539, 2.254], [0.724, 9.374, 1.149], [8.049, 0.526, 2.797], [0.596, 3.393, 6.528], [4.378, 0.476, 5.197], [4.503, 8.779, 4.206], [3.271, 7.021, 0.053], [2.117, 8.574, 9.02], [4.717, 8.965, 9.743], [0.466, 2.724, 3.74], [2.47, 5.895, 2.174], [2.873, 2.353, 5.247], [7.963, 4.545, 7.753], [0.003, 7.046, 2.601], [0.566, 4.246, 1.064], [9.362, 10.349, 4.89], [2.987, 0.312, 7.872], [9.983, 6.96, 5.061], [5.286, 6.33, 2.553], [2.166, 7.714, 4.214], [6.43, 4.017, 3.515]], "Si": [[3.054, 8.819, 3.518], [5.321, 2.717, 8.767], [5.288, 9.642, 5.308], [9.289, 7.192, 3.635], [0.157, 3.726, 4.971], [8.954, 3.722, 8.642], [8.149, 10.011, 3.942], [4.606, 5.31, 7.561], [6.085, 9.277, 0.051], [5.083, 4.746, 3.001]]}}, "structure_relaxed_by_dft": {"cubic_cell_side_angstrom": 10.545, "positions_angstrom": {"Al": [[1.542, 4.396, 8.014], [7.313, 0.838, 1.28], [3.059, 8.859, 10.509], [2.649, 1.262, 9.39], [10.485, 2.845, 2.049], [9.976, 5.181, 10.515], [2.285, 6.76, 8.962], [7.49, 3.652, 0.956], [1.852, 0.247, 1.715], [7.367, 6.149, 7.529], [5.135, 8.107, 8.18], [1.461, 9.836, 7.934], [1.962, 5.318, 0.583], [8.077, 4.328, 3.611], [8.284, 8.577, 8.69], [7.974, 0.819, 8.886], [1.412, 6.325, 3.509], [10.253, 10.508, 0.088], [2.906, 4.132, 5.245], [7.282, 6.528, 1.429], [10.301, 7.79, 0.726], [3.916, 6.857, 1.665], [0.428, 1.904, 7.771], [9.891, 10.093, 6.426], [3.253, 1.215, 3.94], [3.632, 1.336, 6.577], [4.602, 2.365, 1.174], [10.469, 7.099, 6.759]], "O": [[5.836, 10.462, 1.082], [6.564, 7.987, 0.846], [8.12, 6.078, 3.146], [8.938, 6.511, 0.621], [4.315, 3.982, 1.742], [4.847, 2.228, 7.308], [4.067, 4.771, 4.241], [6.782, 9.847, 4.783], [2.284, 10.289, 3.486], [3.971, 6.755, 8.085], [9.51, 8.858, 10.021], [5.852, 5.807, 6.655], [1.845, 2.63, 8.539], [1.231, 6.2, 7.524], [2.793, 0.076, 0.201], [0.708, 0.608, 6.677], [7.048, 9.809, 9.408], [6.396, 2.329, 1.192], [8.493, 8.527, 3.228], [1.334, 4.912, 4.65], [8.887, 7.172, 7.569], [0.492, 1.325, 1.311], [8.772, 3.422, 2.223], [8.67, 10.129, 7.707], [9.184, 4.197, 4.924], [0.419, 8.766, 6.933], [8.686, 3.821, 10.236], [8.65, 0.84, 0.061], [2.425, 4.98, 9.463], [9.239, 2.158, 8.193], [4.223, 2.16, 9.934], [3.386, 8.569, 1.925], [3.243, 4.572, 6.907], [6.743, 7.477, 8.548], [10.38, 4.488, 8.811], [0.712, 0.461, 9.185], [5.185, 9.113, 6.785], [6.771, 2.108, 9.018], [5.18, 4.347, 8.73], [0.753, 6.536, 10.442], [6.651, 5.084, 0.82], [3.423, 1.536, 2.249], [0.714, 9.349, 1.16], [8.047, 0.538, 2.774], [0.607, 3.384, 6.523], [4.382, 0.475, 5.172], [4.482, 8.737, 4.212], [3.276, 7.011, 0.053], [2.105, 8.559, 9.009], [4.702, 8.961, 9.719], [0.469, 2.709, 3.731], [2.478, 5.901, 2.177], [2.865, 2.343, 5.245], [7.942, 4.538, 7.735], [0.007, 7.004, 2.595], [0.572, 4.23, 1.066], [9.357, 10.309, 4.862], [2.99, 0.308, 7.858], [9.934, 6.943, 5.06], [5.29, 6.321, 2.556], [2.13, 7.71, 4.227], [6.41, 3.99, 3.501]], "Si": [[3.033, 8.801, 3.525], [5.313, 2.722, 8.743], [5.289, 9.617, 5.288], [9.266, 7.166, 3.621], [0.159, 3.708, 4.968], [8.933, 3.713, 8.624], [8.147, 9.984, 3.904], [4.594, 5.312, 7.542], [6.065, 9.267, 0.056], [5.068, 4.733, 2.989]]}}, "run_times": ["melt and quench on the learned potential PET-MAD-S 1.6 (with VASP's single points, to correct its pressure), 6 runs (100 to 103 atoms): 4,038 to 7,303 s each on 4 vCPUs (AMD EPYC, Intel Xeon).", "r²SCAN+rVV10 relaxation in VASP, 6 runs (100 to 103 atoms): 165 to 391 s each on 16 vCPUs (AMD EPYC, Intel Xeon).", "r²SCAN response to a field in VASP, 4 runs (100 to 103 atoms): 762 to 1,053 s each on 16 vCPUs (AMD EPYC).", "r²SCAN response to a field in VASP (again, by damped steps, as the Born charges had missed their sum rule) (100 atoms): 676 s on 16 vCPUs (Intel Xeon).", "r²SCAN+rVV10 force constants in VASP, 4 runs (100 to 103 atoms): 346 to 678 s each on 16 vCPUs (AMD EPYC, Intel Xeon).", "r²SCAN+rVV10 elastic constants in VASP, 6 runs (100 to 103 atoms): 517 to 899 s each on 16 vCPUs (AMD EPYC, Intel Xeon).", "HSE06 levels in VASP, 4 runs (100 to 103 atoms): 101 to 207 s each on 16 vCPUs (AMD EPYC, Intel Xeon).", "r²SCAN optical spectrum in VASP, 4 runs (100 to 103 atoms): 263 to 502 s each on 16 vCPUs (AMD EPYC, Intel Xeon)."]}